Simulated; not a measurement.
{"formula": "BaTiO3", "space_group": "P4mm", "property": "a dopant's or impurity's charge states, levels and formation energy", "of": {"defect": "Ru on Ti's site"}, "series": ["Guests on Ti's site in BaTiO3 (P4mm)", "Ru on Ti's site in different crystals"], "results": {"r²SCAN": {"method": {"name": "r²SCAN supercell at one k-point, searched from several starting structures in PBEsol, corrected for its size, and set against HSE06's band edges", "program": "VASP 6.6.1 for the supercells and the alignment of the band edges, and our DFT code for the host's permittivities, gap in HSE06 and competing phases, with our own scripts for the search, the relaxations and the size correction", "known_error": "As it's run here, against 33 measured levels of 4d and 5d metals on a site (21 in Si or Ge), this method was 0.18 eV off on average, or 14% of the gap (35% at worst), and mostly too high, where guessing mid-gap is 26% off. Any that it didn't find in the gap (5) count as at its edge. That passed our mark. The tests of the method as it's run here weren't blind: the calculation, and our rules for which values count, were refined after results on those cases had been seen, though nothing was fitted to them. Formation energies were checked only for 8 interstitial 3d metals in Si, and were 0.43 eV (16%) from measured ones on average, and mostly too low.", "formation_energies": "They are VASP's, all lowered by 0.07 eV, which is our DFT code's difference from it on single points at a charge of +1, each with its own elements. That is because VASP's PAW files here are lighter. At a charge of +4 the shifted energy still lies about 0.21 eV above our DFT code's."}, "values": {"host_band_gap_in_HSE06_eV": 3.31, "stable_charges": [4, 3, 2, 1, 0, -1, -2], "further_charges_may_be_stable": true, "transition_levels": [{"charges": "+4/+3", "above_valence_band_eV": 0.63, "below_conduction_band_eV": 2.68}, {"charges": "+3/+2", "above_valence_band_eV": 0.7, "below_conduction_band_eV": 2.6}, {"charges": "+2/+1", "above_valence_band_eV": 0.91, "below_conduction_band_eV": 2.4}, {"charges": "+1/0", "above_valence_band_eV": 2.07, "below_conduction_band_eV": 1.23}, {"charges": "0/-1", "above_valence_band_eV": 2.23, "below_conduction_band_eV": 1.08}, {"charges": "-1/-2", "above_valence_band_eV": 2.39, "below_conduction_band_eV": 0.92}], "formation_energy_with_fermi_level_at_valence_band_top_eV": {"+4": -4.21, "+3": -3.58, "+2": -2.88, "+1": -1.97, "0": 0.1, "-1": 2.33, "-2": 4.72}, "formation_energy_with_fermi_level_in_mid_gap_eV": -0.32, "growth_for_these_energies": {"favours_the_defect": "most", "chemical_potentials_from_elements_at_0_K_eV": {"Ru": -1.98, "Ti": -8.73}, "in_equilibrium_with": ["solid Ba₄TiRu₃O₁₂ (structure by analogy)"]}, "unpaired_electrons": {"+4": 0, "+3": 1, "+2": 2, "+1": 3, "0": 2, "-1": 1, "-2": 0}, "capture_of_a_carrier": {"charge_before": 0, "captures": "hole", "zero_phonon_line_eV": 2.07, "relaxation_energy_eV": 0.79, "mean_phonon_energy_meV": 72, "huang_rhys_factor": 11.0, "classical_barrier_to_nonradiative_capture_eV": 0.52, "emission_peak_if_radiative_eV": 1.28, "emission_width_at_300_K_eV": 0.6}}, "bader_charges": {"method": "Bader's partition of r²SCAN's density in our DFT code, on VASP's structures and spins, in units of e. They are usually much smaller than formal charges.", "by_the_cell's_charge": {"+4": {"guest": 2.43, "atom_that_it_replaces": 2.3, "nearest_neighbours": [{"element": "O", "count": 6, "mean_charge": -1.0, "in_the_perfect_crystal": -1.29}]}, "+3": {"guest": 2.33, "atom_that_it_replaces": 2.3, "nearest_neighbours": [{"element": "O", "count": 6, "mean_charge": -1.06, "in_the_perfect_crystal": -1.29}]}, "+2": {"guest": 2.2, "atom_that_it_replaces": 2.3, "nearest_neighbours": [{"element": "O", "count": 6, "mean_charge": -1.12, "in_the_perfect_crystal": -1.29}]}, "+1": {"guest": 2.08, "atom_that_it_replaces": 2.3, "nearest_neighbours": [{"element": "O", "count": 6, "mean_charge": -1.18, "in_the_perfect_crystal": -1.29}]}, "0": {"guest": 1.84, "atom_that_it_replaces": 2.3, "nearest_neighbours": [{"element": "O", "count": 6, "mean_charge": -1.22, "in_the_perfect_crystal": -1.29}]}, "−1": {"guest": 1.59, "atom_that_it_replaces": 2.3, "nearest_neighbours": [{"element": "O", "count": 6, "mean_charge": -1.23, "in_the_perfect_crystal": -1.29}]}, "−2": {"guest": 1.35, "atom_that_it_replaces": 2.3, "nearest_neighbours": [{"element": "O", "count": 6, "mean_charge": -1.25, "in_the_perfect_crystal": -1.29}]}}}, "second_code": {"method": "Our DFT code repeated the stable states in r²SCAN as single points on VASP's structures and spins, with its own PAW files and its own energies of the elements. It then searched each for a lower electronic state, with the spin free and the atoms held. The structures, the band edges, any change in a larger supercell and any hydrogen-like estimate are taken from the first calculation, so those aren't checked.", "levels_above_valence_band": {"(+4/+3)": {"VASP_eV": 0.63, "dft_eV": 0.7, "difference_as_percent_of_the_gap": 2.3}, "(+3/+2)": {"VASP_eV": 0.7, "dft_eV": 0.76, "difference_as_percent_of_the_gap": 1.7}, "(+2/+1)": {"VASP_eV": 0.91, "dft_eV": 0.98, "difference_as_percent_of_the_gap": 2.3}, "(+1/0)": {"VASP_eV": 2.07, "dft_eV": 2.13, "difference_as_percent_of_the_gap": 1.7}, "(0/−1)": {"VASP_eV": 2.23, "dft_eV": 2.3, "difference_as_percent_of_the_gap": 2.3}, "(−1/−2)": {"VASP_eV": 2.39, "dft_eV": 2.42, "difference_as_percent_of_the_gap": 1.0}}, "formation_energy_from_the_elements_in_mid_gap": {"VASP_eV": 6.51, "dft_eV": 6.44, "difference_as_percent": -1.1}, "search_by_charge": {"+4": "It found no state more than 0.05 eV lower.", "+3": "It found no state more than 0.05 eV lower.", "+2": "It found no state more than 0.05 eV lower.", "+1": "It found no state more than 0.05 eV lower.", "0": "It found no state more than 0.05 eV lower.", "−1": "It found no state more than 0.05 eV lower.", "−2": "It found no state more than 0.05 eV lower."}}, "g0w0": {"method": "Our DFT code ran G₀W₀ from r²SCAN, without spin–orbit coupling, on the host's own cell, with a k-mesh of 4×4×4, and on the defect's closed shells, with the supercell's 60 sites and one k-point. A closed shell's quasiparticle gives the level with the atoms held, and our own code corrects that for the cell's size, taking its charge as a point. VASP's energy of the relaxation that follows is added where an electron leaves, and subtracted where one arrives. A level that takes several electrons at once is the mean of its steps. These levels weren't converged in the cell's size or checked against measurements, and a d or f level can depend strongly on the functional from which G₀W₀ starts.", "host's_gap_eV": 3.32, "levels": {"(+4/+3)": {"r²SCAN's_level_as_percent_of_HSE06's_gap": 19, "doubt": "Our DFT code warned of this quasiparticle, or it mixes several of r²SCAN's orbitals.", "G₀W₀'s_level_above_its_valence_band_eV": 0.36, "as_percent_of_its_gap": 11, "steps": [{"from_charge": 4, "to_charge": 3, "G₀W₀'s_level_with_the_atoms_held_eV": 0.84, "r²SCAN's_relaxation_energy_eV": 0.47}]}, "(−1/−2)": {"r²SCAN's_level_as_percent_of_HSE06's_gap": 72, "G₀W₀'s_level_above_its_valence_band_eV": 2.39, "as_percent_of_its_gap": 72, "steps": [{"from_charge": -2, "to_charge": -1, "G₀W₀'s_level_with_the_atoms_held_eV": 1.93, "r²SCAN's_relaxation_energy_eV": 0.46}]}}}}, "HSE06": {"method": {"name": "HSE06 supercell at one k-point, with the atoms relaxed from where r²SCAN left them after a search in PBEsol, and corrected for its size", "program": "Our DFT code, after the semilocal runs in VASP 6.6.1, with our own scripts for the search, the relaxations and the size correction", "known_error": "As it's run here, against 33 measured levels of 4d and 5d metals on a site (21 in Si or Ge), this method was 0.12 eV off on average, or 10% of the gap (32% at worst), and mostly too high, where guessing mid-gap is 26% off. Any that it didn't find in the gap (6) count as at its edge. That passed our mark. The tests of the method as it's run here weren't blind: the calculation, and our rules for which values count, were refined after results on those cases had been seen, though nothing was fitted to them."}, "values": {"host_band_gap_eV": 3.35, "stable_charges": [4, 3, 2, 1, 0, -1, -2], "transition_levels": [{"charges": "+4/+3", "above_valence_band_eV": 0.09, "below_conduction_band_eV": 3.25}, {"charges": "+3/+2", "above_valence_band_eV": 0.3, "below_conduction_band_eV": 3.05}, {"charges": "+2/+1", "above_valence_band_eV": 0.61, "below_conduction_band_eV": 2.74}, {"charges": "+1/0", "above_valence_band_eV": 1.84, "below_conduction_band_eV": 1.5}, {"charges": "0/-1", "above_valence_band_eV": 2.14, "below_conduction_band_eV": 1.21}, {"charges": "-1/-2", "above_valence_band_eV": 2.4, "below_conduction_band_eV": 0.95}], "capture_of_a_carrier": {"charge_before": 0, "captures": "hole", "zero_phonon_line_eV": 1.84, "relaxation_energy_eV": 0.95, "mean_phonon_energy_meV": 72, "huang_rhys_factor": 13.1, "classical_barrier_to_nonradiative_capture_eV": 0.21, "emission_peak_if_radiative_eV": 0.9, "emission_width_at_300_K_eV": 0.66}}}, "DD-RSH-CAM": {"method": {"name": "DD-RSH-CAM supercell at one k-point, with the atoms relaxed from where r²SCAN left them after a search in PBEsol, and corrected for its size", "program": "Our DFT code, after the semilocal runs in VASP 6.6.1, with our own scripts for the search, the relaxations and the size correction", "known_error": "As it's run here, against 31 measured levels of 4d and 5d metals on a site (21 in Si or Ge), this method was 0.17 eV off on average, or 13% of the gap (32% at worst), and mostly too high, where guessing mid-gap is 25% off. Any that it didn't find in the gap (6) count as at its edge. That passed our mark. It gave no value for 2 more. The tests of the method as it's run here weren't blind: the calculation, and our rules for which values count, were refined after results on those cases had been seen, though nothing was fitted to them."}, "values": {"stable_charges": null, "transition_levels": null}}}, "agreement": "The functionals r²SCAN and HSE06 agree that this defect can turn positive (a donor level) or negative (an acceptor level), and that it is stable at a charge of +4, +3, +2, +1, 0, −1 and −2. A level counts here however deep it is, and needn't dope the crystal. Further charges may be stable in r²SCAN. The defect has no settled list of charges in DD-RSH-CAM. Of the levels that can be compared, (+4/+3) differs most: r²SCAN and HSE06 put it 19% and 3% of the way up their gaps, and differ by 16% of the gap. Levels that aren't settled in DD-RSH-CAM are left out of this comparison, and may differ more. These results aren't independent: the hybrids start from r²SCAN's structures and spins, or from each other's, and try no other charge, and r²SCAN takes HSE06's band edges. At a charge of +2 their spins differ, with a net moment of 2 μB in r²SCAN, 2 μB in HSE06 and 4 μB in DD-RSH-CAM.", "formation_energy_from_the_elements_in_mid_gap": {"about": "The guest comes from its element at 0 K, and any atom that it replaces returns to its own, so no compound limits their chemical potentials. The Fermi level is in the middle of HSE06's gap, and each method has its own lowest charge there. The elements have r²SCAN's structures and magnetic orders in each method, but for weak moments and moves worth under 0.05 eV, and any change that r²SCAN found in a larger supercell is added in each. Unless it's noted otherwise, the r²SCAN and rev-vdW-DF2 values are VASP's, shifted by our DFT code's difference from it on single points in r²SCAN. The HSE06 value comes from the same code and supercells as its levels, with no dispersion forces. The rev-vdW-DF2 value comes from single points in VASP on r²SCAN's structures and spins, at each charge within 0.5 eV of the lowest in r²SCAN. HSE06's and rev-vdW-DF2's formation energies haven't been checked against measurements. HSE06's value rests on elemental Ru and Ti, and a hybrid is poorly suited to a metal with partly filled d bands.", "r²SCAN": {"program": "VASP, shifted towards our DFT code", "charge": 1, "energy_eV": 6.44}, "HSE06": {"program": "our DFT code", "charge": 1, "energy_eV": 6.61, "by_charge_with_fermi_level_at_valence_band_top_eV": {"+4": 3.93, "+3": 4.03, "+2": 4.33, "+1": 4.94, "0": 6.78, "−1": 8.92, "−2": 11.31}}, "rev-vdW-DF2": {"program": "VASP, shifted towards our DFT code", "charge": 1, "energy_eV": 6.54}, "agreement": {"on_the_sign": "they agree", "spread_eV": 0.17, "spread_as_percent_of_the_mean_size": 3}}, "explaining_quantities": {"about": "These are for the first supercell, and the charges that came out stable, except those whose energy is only an estimate. Each functional relaxes from the last one's structure, and stops once it's predicted to gain under 8 meV more (16 in r²SCAN, after its first step), so distances may be a few hundredths of an Å off its own minimum, or still the last one's. One k-point can split bonds that should be equal, by as much as 6% for a soft centre in a narrow gap, and so a splitting of that size doesn't show a real distortion. A guest's move off its site may be false too. Orbitals are Kohn–Sham ones at the supercell's one k-point, which misses the band edges, and count from that functional's own valence-band top with no correction for the cell's charge, so they aren't transition levels. The nearest atoms needn't all be bonded.", "host_band_edges_on_r²SCAN's_structure_with_the_mean_potentials_aligned": {"r²SCAN": {"valence_band_top_eV": 0.0, "conduction_band_bottom_eV": 2.18}, "HSE06": {"valence_band_top_eV": -0.72, "conduction_band_bottom_eV": 2.58}}, "r²SCAN": {"moments_and_shares": "within VASP's atomic spheres", "nearest_atoms_of_the_replaced_atom_Å": {"O": [1.85, 1.99, 1.99, 1.99, 2.0, 2.27]}, "by_charge": {"+4": {"nearest_atoms_Å": {"O": [1.86, 1.87, 1.87, 1.88, 1.88, 1.89]}, "guest_off_its_site_Å": 0.12, "largest_move_of_a_host_atom_Å": 0.3, "the_cell's_moment_μB": 0, "highest_filled_orbital": {"eV": -0.21, "percent_on_the_guest": 1}, "lowest_empty_orbital": {"eV": 0.09, "percent_on_the_guest": 48}}, "+3": {"nearest_atoms_Å": {"O": [1.86, 1.87, 1.9, 1.93, 1.93, 1.93]}, "guest_off_its_site_Å": 0.13, "largest_move_of_a_host_atom_Å": 0.28, "the_cell's_moment_μB": 1, "moment_on_the_guest_μB": 0.66, "highest_filled_orbital": {"eV": -0.1, "percent_on_the_guest": 41}, "lowest_empty_orbital": {"eV": 0.19, "percent_on_the_guest": 47}}, "+2": {"nearest_atoms_Å": {"O": [1.9, 1.91, 1.91, 1.91, 1.92, 2.12]}, "guest_off_its_site_Å": 0.11, "largest_move_of_a_host_atom_Å": 0.11, "the_cell's_moment_μB": 2, "moment_on_the_guest_μB": 1.28, "highest_filled_orbital": {"eV": -0.04, "percent_on_the_guest": 43}, "lowest_empty_orbital": {"eV": 0.35, "percent_on_the_guest": 49}}, "+1": {"nearest_atoms_Å": {"O": [1.9, 1.95, 1.97, 1.97, 1.98, 2.1]}, "guest_off_its_site_Å": 0.11, "largest_move_of_a_host_atom_Å": 0.07, "the_cell's_moment_μB": 3, "moment_on_the_guest_μB": 1.94, "highest_filled_orbital": {"eV": 0.07, "percent_on_the_guest": 42}, "lowest_empty_orbital": {"eV": 1.6, "percent_on_the_guest": 63}}, "0": {"nearest_atoms_Å": {"O": [1.94, 1.97, 2.02, 2.05, 2.05, 2.13]}, "guest_off_its_site_Å": 0.11, "largest_move_of_a_host_atom_Å": 0.07, "the_cell's_moment_μB": 2, "moment_on_the_guest_μB": 1.42, "highest_filled_orbital": {"eV": 1.12, "percent_on_the_guest": 65}, "lowest_empty_orbital": {"eV": 1.81, "percent_on_the_guest": 62}}, "-1": {"nearest_atoms_Å": {"O": [2.04, 2.04, 2.04, 2.04, 2.14, 2.14]}, "guest_off_its_site_Å": 0.12, "largest_move_of_a_host_atom_Å": 0.18, "the_cell's_moment_μB": 1, "moment_on_the_guest_μB": 0.78, "highest_filled_orbital": {"eV": 1.19, "percent_on_the_guest": 68}, "lowest_empty_orbital": {"eV": 1.88, "percent_on_the_guest": 61}}, "-2": {"nearest_atoms_Å": {"O": [2.08, 2.08, 2.08, 2.08, 2.13, 2.14]}, "guest_off_its_site_Å": 0.13, "largest_move_of_a_host_atom_Å": 0.17, "the_cell's_moment_μB": 0, "highest_filled_orbital": {"eV": 1.49, "percent_on_the_guest": 68}, "lowest_empty_orbital": {"eV": 2.67, "percent_on_the_guest": 2}}}}, "HSE06": {"moments_and_shares": "Hirshfeld's and Voronoi's, in our DFT code", "nearest_atoms_of_the_replaced_atom_Å": {"O": [1.8, 1.98, 1.99, 2.0, 2.0]}, "by_charge": {"+4": {"nearest_atoms_Å": {"O": [1.82, 1.83, 1.84, 1.84, 1.84, 1.85]}, "guest_off_its_site_Å": 0.15, "largest_move_of_a_host_atom_Å": 0.35, "the_cell's_moment_μB": 0, "highest_filled_orbital": {"eV": -0.18, "percent_on_the_guest": 0}, "lowest_empty_orbital": {"eV": 0.9, "percent_on_the_guest": 41}}, "+3": {"nearest_atoms_Å": {"O": [1.82, 1.83, 1.86, 1.9, 1.91, 1.92]}, "guest_off_its_site_Å": 0.16, "largest_move_of_a_host_atom_Å": 0.29, "the_cell's_moment_μB": 1, "moment_on_the_guest_μB": 0.58, "highest_filled_orbital": {"eV": -0.21, "percent_on_the_guest": 2}, "lowest_empty_orbital": {"eV": 1.24, "percent_on_the_guest": 42}}, "+2": {"nearest_atoms_Å": {"O": [1.86, 1.86, 1.88, 1.88, 1.89, 2.15]}, "guest_off_its_site_Å": 0.12, "largest_move_of_a_host_atom_Å": 0.13, "the_cell's_moment_μB": 2, "moment_on_the_guest_μB": 1.23, "highest_filled_orbital": {"eV": -0.22, "percent_on_the_guest": 10}, "lowest_empty_orbital": {"eV": 1.43, "percent_on_the_guest": 44}}, "+1": {"nearest_atoms_Å": {"O": [1.85, 1.93, 1.96, 1.96, 1.97, 2.13]}, "guest_off_its_site_Å": 0.13, "largest_move_of_a_host_atom_Å": 0.08, "the_cell's_moment_μB": 3, "moment_on_the_guest_μB": 1.94, "highest_filled_orbital": {"eV": -0.09, "percent_on_the_guest": 28}, "lowest_empty_orbital": {"eV": 2.77, "percent_on_the_guest": 53}}, "0": {"nearest_atoms_Å": {"O": [1.93, 1.96, 1.99, 2.05, 2.05, 2.15]}, "guest_off_its_site_Å": 0.14, "largest_move_of_a_host_atom_Å": 0.07, "the_cell's_moment_μB": 2, "moment_on_the_guest_μB": 1.41, "highest_filled_orbital": {"eV": 0.9, "percent_on_the_guest": 53}, "lowest_empty_orbital": {"eV": 3.08, "percent_on_the_guest": 50}}, "-1": {"nearest_atoms_Å": {"O": [2.04, 2.05, 2.05, 2.05, 2.14, 2.15]}, "guest_off_its_site_Å": 0.13, "largest_move_of_a_host_atom_Å": 0.21, "the_cell's_moment_μB": 1, "moment_on_the_guest_μB": 0.77, "highest_filled_orbital": {"eV": 1.05, "percent_on_the_guest": 59}, "lowest_empty_orbital": {"eV": 3.18, "percent_on_the_guest": 48}}, "-2": {"nearest_atoms_Å": {"O": [2.1, 2.1, 2.1, 2.11, 2.15, 2.16]}, "guest_off_its_site_Å": 0.14, "largest_move_of_a_host_atom_Å": 0.22, "the_cell's_moment_μB": 0, "highest_filled_orbital": {"eV": 1.57, "percent_on_the_guest": 63}, "lowest_empty_orbital": {"eV": 3.87, "percent_on_the_guest": 1}}}}, "DD-RSH-CAM": {"moments_and_shares": "Hirshfeld's and Voronoi's, in our DFT code", "nearest_atoms_of_the_replaced_atom_Å": {"O": [1.78, 1.98, 1.99, 2.0, 2.01]}, "by_charge": {"+4": {"is_settled": false, "nearest_atoms_Å": {"O": [1.82, 1.84, 1.84, 1.85, 1.94, 1.97]}, "guest_off_its_site_Å": 0.16, "largest_move_of_a_host_atom_Å": 0.37, "the_cell's_moment_μB": 0, "moment_on_the_guest_μB": -0.85, "highest_filled_orbital": {"eV": -0.19, "percent_on_the_guest": 0}, "lowest_empty_orbital": {"eV": 2.04, "percent_on_the_guest": 46}}, "+2": {"is_settled": false, "nearest_atoms_Å": {"O": [1.83, 1.88, 1.9, 1.92, 2.03, 2.14]}, "guest_off_its_site_Å": 0.17, "largest_move_of_a_host_atom_Å": 0.16, "the_cell's_moment_μB": 4, "moment_on_the_guest_μB": 1.97, "highest_filled_orbital": {"eV": -0.21, "percent_on_the_guest": 0}, "lowest_empty_orbital": {"eV": 2.29, "percent_on_the_guest": 2}}, "+1": {"is_settled": false, "nearest_atoms_Å": {"O": [1.83, 1.91, 1.95, 1.96, 1.97, 2.14]}, "guest_off_its_site_Å": 0.14, "largest_move_of_a_host_atom_Å": 0.09, "the_cell's_moment_μB": 3, "moment_on_the_guest_μB": 2.05, "highest_filled_orbital": {"eV": -0.17, "percent_on_the_guest": 0}, "lowest_empty_orbital": {"eV": 3.81, "percent_on_the_guest": 54}}, "0": {"is_settled": false, "nearest_atoms_Å": {"O": [1.92, 1.96, 1.98, 2.06, 2.06, 2.17]}, "guest_off_its_site_Å": 0.13, "largest_move_of_a_host_atom_Å": 0.08, "the_cell's_moment_μB": 2, "moment_on_the_guest_μB": 1.49, "highest_filled_orbital": {"eV": 0.75, "percent_on_the_guest": 51}, "lowest_empty_orbital": {"eV": 4.1, "percent_on_the_guest": 50}}, "-1": {"is_settled": false, "nearest_atoms_Å": {"O": [2.04, 2.05, 2.05, 2.05, 2.14, 2.17]}, "guest_off_its_site_Å": 0.13, "largest_move_of_a_host_atom_Å": 0.23, "the_cell's_moment_μB": 1, "moment_on_the_guest_μB": 0.81, "highest_filled_orbital": {"eV": 0.98, "percent_on_the_guest": 58}, "lowest_empty_orbital": {"eV": 4.25, "percent_on_the_guest": 45}}, "-2": {"is_settled": false, "nearest_atoms_Å": {"O": [2.13, 2.13, 2.13, 2.13, 2.18, 2.18]}, "guest_off_its_site_Å": 0.14, "largest_move_of_a_host_atom_Å": 0.26, "the_cell's_moment_μB": 0, "highest_filled_orbital": {"eV": 1.43, "percent_on_the_guest": 65}, "lowest_empty_orbital": {"eV": 4.87, "percent_on_the_guest": 1}}}}}, "structure": {"host": {"relaxed_in": "r²SCAN", "relaxed_by": "our DFT code", "cell": {"a": 3.972, "c": 4.113}, "sites": [["Ba", "1a", 0, 0, 0], ["Ti", "1b", 0.5, 0.5, 0.4818], ["O", "1b", 0.5, 0.5, 0.0394], ["O", "2c", 0.5, 0, 0.5223]], "starting_structure": "a measured one from the Crystallography Open Database"}, "defect_in_r²SCAN": {"supercell_vectors_Å": [[-3.972, -7.944, -4.113], [3.972, -7.944, 4.113], [-7.944, 3.972, 4.113]], "the_16_nearest_atoms_from_the_guest_by_charge_Å": {"+4": [["O", 0.01, 0.0, -1.86], ["O", -1.87, 0.01, 0.01], ["O", 0.01, -0.01, 1.87], ["O", 0.01, -1.88, 0.0], ["O", 1.88, 0.0, 0.02], ["O", 0.02, 1.89, 0.01], ["Ba", 1.98, 1.98, 2.05], ["Ba", 1.98, -2.0, 2.04], ["Ba", -1.98, 1.99, 2.06], ["Ba", -1.99, -1.99, 2.06], ["Ba", -2.01, -1.97, -2.1], ["Ba", 2.0, 1.98, -2.1], ["Ba", -2.0, 2.0, -2.1], ["Ba", 2.02, -1.99, -2.12], ["Ti", -0.05, 4.08, -0.1], ["Ti", 0.03, -4.09, -0.11]], "+3": [["O", -1.86, 0.01, 0.01], ["O", 1.87, 0.0, 0.02], ["O", 0.0, 0.0, -1.9], ["O", 0.0, 0.0, 1.93], ["O", 0.0, -1.93, 0.01], ["O", 0.01, 1.93, 0.01], ["Ba", 1.97, 1.97, 2.04], ["Ba", 1.97, -1.99, 2.03], ["Ba", -1.97, 1.99, 2.04], ["Ba", -1.98, -1.98, 2.05], ["Ba", 1.97, 1.98, -2.09], ["Ba", -1.99, -1.96, -2.1], ["Ba", 1.99, -1.97, -2.1], ["Ba", -1.98, 2.0, -2.1], ["Ti", -0.05, 4.05, -0.13], ["Ti", 0.02, -4.05, -0.12]], "+2": [["O", -1.9, 0.0, 0.06], ["O", 0.0, 0.0, -1.91], ["O", 0.01, -1.91, 0.06], ["O", 1.91, 0.0, 0.05], ["O", 0.01, 1.91, 0.05], ["O", 0.0, 0.0, 2.12], ["Ba", 1.99, 1.99, 2.04], ["Ba", 1.98, -2.0, 2.04], ["Ba", -1.99, -1.97, -2.08], ["Ba", -2.0, 2.0, 2.05], ["Ba", -1.99, 1.98, -2.08], ["Ba", -2.0, -1.99, 2.06], ["Ba", 1.98, -1.98, -2.1], ["Ba", 1.98, 1.98, -2.11], ["Ti", -0.02, -0.01, 4.03], ["Ti", -0.03, 4.05, -0.1]], "+1": [["O", 0.01, 0.0, -1.9], ["O", -1.95, 0.0, 0.06], ["O", 0.01, -1.97, 0.06], ["O", 0.01, 1.97, 0.05], ["O", 1.98, 0.0, 0.05], ["O", 0.01, 0.0, 2.1], ["Ba", 1.99, 1.99, 2.03], ["Ba", 1.98, -2.0, 2.03], ["Ba", -2.0, 1.99, 2.04], ["Ba", -1.98, -1.97, -2.08], ["Ba", -2.0, -1.99, 2.04], ["Ba", -1.99, 1.97, -2.07], ["Ba", 1.97, -1.98, -2.09], ["Ba", 1.98, 1.97, -2.09], ["Ti", -0.04, 4.01, -0.1], ["Ti", 0.0, -4.02, -0.1]], "0": [["O", -1.94, 0.0, 0.05], ["O", 1.97, 0.01, 0.04], ["O", 0.01, 0.0, -2.02], ["O", 0.01, -2.05, 0.02], ["O", 0.01, 2.05, 0.01], ["O", 0.0, 0.0, 2.13], ["Ba", 1.98, -1.99, 2.03], ["Ba", 1.98, 1.99, 2.03], ["Ba", -1.99, 1.99, 2.03], ["Ba", -1.98, -1.95, -2.08], ["Ba", -1.98, 1.96, -2.08], ["Ba", 1.97, -1.96, -2.09], ["Ba", -1.99, -2.0, 2.04], ["Ba", 1.97, 1.96, -2.09], ["Ti", 0.0, -3.97, -0.11], ["Ti", -0.02, 3.97, -0.11]], "-1": [["O", 0.0, 2.04, 0.01], ["O", -2.04, 0.0, 0.02], ["O", 0.0, -2.04, 0.01], ["O", 2.04, -0.01, 0.0], ["O", -0.01, -0.01, 2.14], ["O", 0.0, -0.01, -2.14], ["Ba", -1.98, 1.99, 2.02], ["Ba", 1.98, 1.99, 2.02], ["Ba", 1.98, -1.99, 2.02], ["Ba", -1.98, 1.96, -2.07], ["Ba", 1.97, 1.97, -2.08], ["Ba", 1.97, -1.98, -2.08], ["Ba", -2.0, -2.01, 2.03], ["Ba", -1.98, -1.98, -2.08], ["Ti", 3.96, 0.0, -0.12], ["Ti", -3.96, 0.0, -0.1]], "-2": [["O", 2.08, 0.0, -0.01], ["O", 0.0, -2.08, 0.0], ["O", 0.0, 2.08, 0.0], ["O", -2.08, 0.0, 0.02], ["O", -0.01, -0.01, 2.13], ["O", 0.0, 0.0, -2.14], ["Ba", 1.98, -1.98, 2.01], ["Ba", 1.98, 1.99, 2.01], ["Ba", -1.98, 1.99, 2.01], ["Ba", -1.97, 1.96, -2.08], ["Ba", 1.96, -1.97, -2.08], ["Ba", -2.0, -2.0, 2.01], ["Ba", -1.97, -1.96, -2.08], ["Ba", 1.97, 1.97, -2.08], ["Ti", 3.93, 0.0, -0.12], ["Ti", -3.94, 0.0, -0.1]]}}}, "notes": {"on all the methods": ["By its imaginary polar vibration the perfect crystal would distort at 0 K, and these numbers are for the undistorted form.", "Charges from +4 to −4 were calculated, in a supercell of 60 atoms whose images lie 9.8 Å apart. There, at one mean-value k-point, away from Γ, VASP relaxed 74 defect structures with PBEsol, and then, with r²SCAN, the best at each charge that the defect held. A relaxation stops, often at its first step in the second functional, once it is predicted to gain under 4 meV more in the first or 8 meV in the second (16 after its first step), and that gain is counted. One that runs out of steps may have up to 50 meV left. The size correction (after Kumagai and Oba) uses a static permittivity taken as 21 to over 200 by axis. In our DFT code's perturbation theory with r²SCAN a polar vibration is imaginary, at 130i cm⁻¹, so the crystal has no static permittivity of its own, and that vibration is taken as real and very soft. Of the structures in PBEsol, 36 began from random distortions, at charges of +4, +3, +2, +1, 0, −1 and −2. Where PBEsol left other forms near the best there, the lowest few were relaxed in r²SCAN too. That stage found no clearly lower state that is counted.", "With r²SCAN, VASP also ran the states that are stable or nearly so in a larger supercell, of 130 atoms whose images lie 12.6 Å apart, but not every run there finished and came to rest. So they all keep the first cell's energies.", "Every value leaves out spin–orbit coupling, which in r²SCAN hardly changes the host's gap.", "The host was relaxed with its symmetry kept. On a coarser k-mesh that both codes took, VASP's gap with the supercell's PAW files differs from our DFT code's in HSE06 by −0.095 eV (−2.9%), and in DD-RSH-CAM by −0.104 eV (−2.4%). The conduction-band bottom is set by our DFT code's gap, so depths below it from VASP's cells would change by as much against VASP's own.", "DD-RSH-CAM's share of exact exchange comes from the electronic permittivity in r²SCAN, and wasn't made self-consistent. Fitted to the screening in the random-phase approximation on r²SCAN's bands, its inverse range is 1.45 Å⁻¹.", "The search can still miss a lower structure. In 91 settled defects of a random sample, twelve further random starting structures at each charge that they held lowered the least energy at some Fermi level by over 0.1 eV in 11, in r²SCAN's first supercell. The median of those falls was 0.4 eV (17% of the gap), and the largest 1.9 eV. Counting unstable charges too, 27 of 424 states fell by over 0.1 eV. This record's values include no such further random structures.", "To scale any error here, 0.1 eV is 3% of this crystal's gap in HSE06. The tests and other runs of ours that the methods' notes cite mostly used earlier builds of the programs."], "on r²SCAN": ["Aligned by the mean electrostatic potential, HSE06's valence-band top lies 0.73 eV below r²SCAN's, and its conduction-band bottom 0.40 eV above r²SCAN's, whose gap is 2.18 eV with the supercell's settings. Unless it is said below, a deep level stays put while those edges move, so its depth changes by that edge's shift.", "At a charge of −2, it has 6 O at 2.08 to 2.14 Å, where Ti had 6 O at 1.82 to 2.29 Å. At a charge of −1, with one unpaired electron and 76% of the atoms' spin on one Ru, it has 6 O at 2.04 to 2.14 Å, where Ti had 6 O at 1.82 to 2.29 Å. At a charge of 0, with two unpaired electrons and 74% of the atoms' spin on one Ru, it has 6 O at 1.94 to 2.13 Å, where Ti had 6 O at 1.82 to 2.29 Å. At a charge of +1, with three unpaired electrons and 69% of the atoms' spin on one Ru, it has 6 O at 1.90 to 2.10 Å, where Ti had 6 O at 1.82 to 2.29 Å. At a charge of +2, with two unpaired electrons and 66% of the atoms' spin on one Ru, it has 6 O at 1.90 to 2.12 Å, where Ti had 6 O at 1.82 to 2.29 Å.", "At a charge of 0 the defect can capture a hole from the valence-band top, which frees 2.07 eV. The atoms then move, by 1.2 amu^½ Å in mass-weighted distance, and give 0.79 eV to phonons, so the emission peaks at 1.28 eV. Of that relaxation, 0.37 eV is the correction for the cell's size, mostly for the ions' polarisation beyond it. The motion and its forces are only those within the cell. By the forces that set off that motion, the phonons' mean energy is 72 meV, and so the Huang–Rhys factor is 11. That makes the band 0.56 eV wide at half its height in the cold, and 0.60 eV at 300 K. The two states' parabolas cross 0.52 eV up, which is the classical barrier to capture without light. Any error in HSE06's gap passes into these energies. Stiff modes rule the phonons' mean energy, so the Huang–Rhys factor is a lower bound. This isn't the light of a transition within Ru's own d or f shells, which wasn't calculated. The hole is taken from its band's edge, though by this method it first traps itself in this crystal, by perhaps 0.20 eV, which would lower the zero-phonon line by as much. In our tests of an earlier version of this method in GaN, emission peaks were 0.15 to 0.9 eV too low, or 4 to 26% of its gap.", "Where Ru has a partly filled d or f shell, its levels are less sure, since r²SCAN misplaces such a shell.", "O₂ is taken as no richer than at 1000 K and 1 bar, and all else is at 0 K. With the Fermi level less than 1.97 eV above the valence-band top, or less than 0.98 eV below the conduction-band bottom, its energy is below zero, so it would form until it had pushed the Fermi level back.", "The level (+4/+3) lies inside r²SCAN's own valence band, and would leave the gap if it moved with that edge to HSE06's. The level (+3/+2) lies inside r²SCAN's own valence band, and would leave the gap if it moved with that edge to HSE06's. The charges +3, +2, 0 and −1 are stable by 0.10 eV at most, which is within this method's error, so they may not all be stable. Its structure at a charge of +4 and +3 isn't described here, and may differ by bonds that are broken or made. In such a compound of Ti, HSE06's gap may be too wide as well as too narrow, and the levels' depths err with it. The edges' error also passes into the formation energies of charged states, and of those with a shallow or localised carrier.", "The chemical potentials rest on energies at 0 K in r²SCAN, by our DFT code, of the elements, the host and any competing phases, each relaxed within its symmetry and searched for lower magnetic states in small cells. Those phases were picked from lists of known and predicted crystals by earlier calculations and learned potentials' estimates, so one may have been missed. Unmeasured cells that seem to be only the host with a little of the guest weren't counted.", "The formation energy depends only on the difference between the two chemical potentials, and other pairs may give the same.", "The potentials depend on a compound of which our lists have no measured structure. If it isn't really so stable, the defect would usually cost less.", "No charge more positive than +4 was calculated, though it may reach one, so a level may be missing, and the formation energy too high.", "Only the nearest neighbours are listed, so longer bonds may be left out."], "on HSE06": ["Our DFT code then relaxed the perfect cell and seven of the defect's structures in HSE06, on the same lattice. The perfect cell's atoms moved by up to 0.03 Å, which gained 0.16 eV, and the defect's structures were given the same moves beforehand. The valence-band top and the gap of 3.35 eV are HSE06's by our DFT code for the crystal's own cell, whose atoms were relaxed likewise, but on a k-mesh and with its symmetry kept. That widened the gap by 0.04 eV.", "At each structure's end our DFT code searched for a lower electronic state, with the net spin free. The atoms were held in that search, so it can miss a state that is lower only once they have moved. For the states that count it found none more than 0.03 eV lower.", "As the Fermi level rises through the gap, the defect's charge goes from +4 to +3, then +2, then +1, then 0, then −1, then −2. (+4/+3) lies 0.09 eV above the valence-band top and 3.25 eV below the conduction-band bottom. (+3/+2) lies 0.30 eV above the valence-band top and 3.05 eV below the conduction-band bottom. (+2/+1) lies 0.61 eV above the valence-band top and 2.74 eV below the conduction-band bottom. (+1/0) lies 1.84 eV above the valence-band top and 1.50 eV below the conduction-band bottom. (0/−1) lies 2.14 eV above the valence-band top and 1.21 eV below the conduction-band bottom. (−1/−2) lies 2.40 eV above the valence-band top and 0.95 eV below the conduction-band bottom.", "Counting from the valence-band top, the study from r²SCAN's energies, in HSE06's gap of 3.31 eV on r²SCAN's structure, has (+4/+3) at 0.63 eV; (+3/+2) at 0.70 eV; (+2/+1) at 0.91 eV; (+1/0) at 2.07 eV; (0/−1) at 2.23 eV; (−1/−2) at 2.39 eV.", "At a charge of −2, it has 6 O at 2.10 to 2.16 Å, where Ti had 6 O at 1.77 to 2.34 Å. At a charge of −1, with one unpaired electron and 75% of the atoms' spin on one Ru, it has 6 O at 2.04 to 2.15 Å, where Ti had 6 O at 1.77 to 2.34 Å. At a charge of 0, with two unpaired electrons and 70% of the atoms' spin on one Ru, it has 6 O at 1.93 to 2.15 Å, where Ti had 6 O at 1.77 to 2.34 Å. At a charge of +1, with three unpaired electrons and 65% of the atoms' spin on one Ru, it has 6 O at 1.85 to 2.13 Å, where Ti had 5 O at 1.77 to 2.00 Å. At a charge of +2, with two unpaired electrons and 61% of the atoms' spin on one Ru, it has 6 O at 1.86 to 2.15 Å, where Ti had 6 O at 1.77 to 2.34 Å.", "The defect's own relaxation in HSE06 gained 0.23 eV at +4, 0.16 eV at +3, 0.10 eV at +2, 0.05 eV at +1, 0.04 eV at 0, 0.06 eV at −1 and 0.12 eV at −2.", "At a charge of 0 the defect can capture a hole from the valence-band top, which frees 1.84 eV. The atoms then move, by 1.5 amu^½ Å in mass-weighted distance, and give 0.95 eV to phonons, so the emission peaks at 0.90 eV. Of that relaxation, 0.39 eV is the correction for the cell's size, mostly for the ions' polarisation beyond it. The motion and its forces are only those within the cell. By the forces that set off that motion, the phonons' mean energy is 72 meV, and so the Huang–Rhys factor is 13. That makes the band 0.62 eV wide at half its height in the cold, and 0.66 eV at 300 K. The two states' parabolas cross 0.21 eV up, which is the classical barrier to capture without light. Any error in HSE06's gap passes into these energies. Stiff modes rule the phonons' mean energy, so the Huang–Rhys factor is a lower bound. This isn't the light of a transition within Ru's own d or f shells, which wasn't calculated. This hybrid's light, as it's calculated here, wasn't checked against measurement.", "Where Ru has a partly filled d or f shell, its levels are less sure, since its starting structures and spins come from semilocal functionals, and a hybrid too can misplace such a shell. That near the valence-band top, and at so high a charge, (+4/+3) may not lie in the gap at all, given the error of the correction for the cell's size.", "The charge +3 is stable by only 0.10 eV, which is within this method's error, so it may not be stable at all. In such a compound of Ti, HSE06's gap may be too wide as well as too narrow, and the levels' depths err with it.", "Only the nearest neighbours are listed, so longer bonds may be left out."], "on DD-RSH-CAM": ["Our DFT code then relaxed the perfect cell and seven of the defect's structures in DD-RSH-CAM, on the same lattice. The perfect cell's atoms moved by up to 0.04 Å, which gained 0.24 eV, and the defect's structures were given the same moves beforehand. The valence-band top and the gap of 4.31 eV are DD-RSH-CAM's by our DFT code for the crystal's own cell, whose atoms were relaxed likewise, but on a k-mesh and with its symmetry kept. That widened the gap by 0.05 eV. DD-RSH-CAM's share of exact exchange falls from 100% at short range to 18% at long range, which is the inverse of the crystal's electronic permittivity, and is half way between at 0.3 Å. Where a band edge is made of d levels whose shell isn't full, DD-RSH-CAM's gap can be far too wide: by 1 to 3 eV in the monoxides from MnO to NiO (Liu et al., 2020, J. Phys.: Condens. Matter 32, 015502). In our tests it is 0.7 eV too wide in TiO₂, whose shell is empty, and in LiCoO₂, whose cobalt has no moment, it is 6.5 eV where HSE06 gives 4.2.", "At each structure's end our DFT code searched for a lower electronic state, with the net spin free. The atoms were held in that search, so it can miss a state that is lower only once they have moved. At a charge of +4 the state that counts is that search's, with opposed moments and no net spin, and lies 0.57 eV below the state with no net spin from which the search began, which is part of its gain on relaxing. At a charge of +2 the state that counts is that search's, with four unpaired electrons, and lies 0.06 eV below the state with two unpaired electrons from which the search began, which is part of its gain on relaxing.", "Its levels in DD-RSH-CAM aren't settled, since the perfect crystal itself gains 0.12 eV in that hybrid, on r²SCAN's lattice, by the distortion that the defect sets off.", "Counting from the valence-band top, the study from r²SCAN's energies, in HSE06's gap of 3.3 eV, has (+4/+3) at 0.63 eV; (+3/+2) at 0.70 eV; (+2/+1) at 0.91 eV; (+1/0) at 2.07 eV; (0/−1) at 2.23 eV; (−1/−2) at 2.39 eV. That puts (+4/+3) 2.68 eV, (+3/+2) 2.60 eV, (+2/+1) 2.40 eV, (+1/0) 1.23 eV, (0/−1) 1.08 eV and (−1/−2) 0.92 eV below HSE06's conduction-band bottom.", "These further numbers aren't settled. By DD-RSH-CAM's own states, at +4, +3, +2, +1, 0, −1 and −2, (+4/+2) lies 0.48 eV above the valence-band top, (+2/+1) lies 0.78 eV above the valence-band top, (+1/0) lies 2.03 eV below the conduction-band bottom, (0/−1) lies 1.73 eV below the conduction-band bottom and (−1/−2) lies 1.43 eV below the conduction-band bottom."]}, "run_times": ["HSE06 single point, with a search for lower states, in our DFT code, 2 runs (60 atoms): 219 to 226 s each on 8 vCPUs (AMD EPYC).", "HSE06 relaxation, with a search for lower states, in our DFT code, 8 runs (60 atoms): 163 to 1,715 s each on 8 vCPUs (AMD EPYC, Intel Xeon).", "HSE06 band edges of the host in our DFT code (5 atoms): 8 s on 16 vCPUs (AMD EPYC).", "HSE06 relaxation of the host's own cell in our DFT code (5 atoms): 14 s on 8 vCPUs (AMD EPYC).", "HSE06 band edges of the host in our DFT code (5 atoms): 40 s on 8 vCPUs (Intel Xeon).", "DD-RSH-CAM single point, with a search for lower states, in our DFT code (60 atoms): 339 s on 8 vCPUs (AMD EPYC).", "DD-RSH-CAM relaxation, with a search for lower states, in our DFT code, 9 runs (60 atoms): 299 to 7,325 s each on 8 vCPUs (AMD EPYC, Intel Xeon).", "DD-RSH-CAM band edges of the host in our DFT code (5 atoms): 9 s on 16 vCPUs (AMD EPYC).", "DD-RSH-CAM relaxation of the host's own cell in our DFT code (5 atoms): 21 s on 8 vCPUs (AMD EPYC).", "DD-RSH-CAM band edges of the host in our DFT code (5 atoms): 21 s on 8 vCPUs (AMD EPYC).", "HSE06 single point of a reference in our DFT code, 2 runs (2 atoms): 37 to 45 s each on 8 vCPUs (AMD EPYC).", "r²SCAN single point, with a search for lower states, in our DFT code, 8 runs (60 atoms): 29 to 250 s each on 8 vCPUs (AMD EPYC, Intel Xeon).", "r²SCAN single point of a reference in our DFT code, 2 runs (2 atoms): 6 to 10 s each on 8 vCPUs (AMD EPYC).", "G₀W₀ of the host in our DFT code (5 atoms): 9 s on 16 vCPUs (AMD EPYC).", "G₀W₀ of a doped supercell in our DFT code, 2 runs (60 atoms): 49 to 51 s each on 16 vCPUs (Intel Xeon)."]}